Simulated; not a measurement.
{"material": "amorphous SiO₂/largely crystalline HfO₂ with an oxide layer of 75% Sr and 25% Tc", "family": "dipole layers between amorphous silica and largely crystalline hafnia", "design": {"dopant": "Tc", "codopant": "Sr", "share": 75}, "added_cations_1e14_per_cm2": {"Sr": 5.44, "Tc": 1.81}, "method": "Learned potentials made this structure. NEP89 quenched the two films, and PET-MAD relaxed them, and then, with every mass set to 25 u, melted the middle of the stack at 5000 K, held it at 3200 K for 4.5 ps, cooled it to 1400 K in 9 ps and then to 100 K, and relaxed it. r²SCAN at 500 eV (PAW, Γ point, dipole correction) then relaxed it for up to 12 steps, towards 0.12 eV/Å. Atoms tagged 0 stayed where the potentials put them, and those tagged 2 moved as one body. The undoped stacks' and crystalline oxides' values were calculated beforehand in the DFT code, with the same PAW files. A threshold shift is the vacuum step of a blank, which is the same stack with a layer of HfO₂, less this stack's. In trials with Tc alone, no chain of bonds joined the silica to the hafnia in 8 of 11 cells. The shift of such a cell is that of two separate faces with the oxide between them, and not of a bonded gate stack.", "check_against_measurements": "This method missed its check: for six elements, differences between mean shifts were 0.32 V off, where 0.25 was allowed and predicting no change gives 0.44. That supports a large change's direction, and not its size. The other quantities are unchecked. Measured with Sr alone, in other stacks: the most negative of five caps of unknown dose (Kirsch et al., Applied Physics Letters, 2008), whose shifts were 0.25 to 0.6 V in size (Sivasubramani et al., VLSI Symposium 2007). No measured shift was compared for Tc.", "limits": "There is no silicon channel, gate metal or fixed charge, and the layer was put at the interface by hand. The potentials have no explicit long-range electrostatics. PET-MAD's energies favour large dipoles more than r²SCAN's do, so it probably exaggerates differences between layers. The slab's free faces can set its gap. The melt's height is fixed by an assumed volume for each oxide, which the added thickness mostly repeats.", "note": "This is one small glass. Its step scatters from glass to glass by 0.6 to 1.2 V, depending on the layer, so only the mean of many is a prediction. A state's shares are as the DFT code divides it among the atoms, and another division would give other shares.", "zero_of_the_shifts": "The blank only adds HfO₂ to HfO₂, which should shift nothing, yet its vacuum step lies 0.26 ± 0.05 V from that of the stack with no layer, for an unknown cause. So the zero of these shifts is unsure by about that much, and those from the blank were mostly more negative than the measured ones.", "threshold_shift_of_all_cells_V": {"mean": -0.883, "standard_error": 0.09, "cells": 110, "mean_from_the_stack_with_no_layer": -0.602}, "r2SCAN": {"vacuum_step_hafnia_less_silica_eV": -1.877, "slab_gap_eV": 0.57, "highest_filled_state_shares": {"Si": 0.04, "O": 0.95, "Hf": 0.0, "Tc": 0.0, "Sr": 0.02}, "lowest_empty_state_shares": {"Si": 0.0, "O": 0.47, "Hf": 0.01, "Tc": 0.51, "Sr": 0.0}, "threshold_shift_V": 0.036, "largest_force_left_eV_per_angstrom": 0.08, "dopants": {"Sr": {"effective_coordination_number": 4.78, "oxygen_bond_angstrom": 2.525, "share_of_its_oxygens_on_Si": 0.54, "share_of_its_oxygens_on_Hf": 0.5}, "Tc": {"effective_coordination_number": 4.18, "oxygen_bond_angstrom": 1.776, "share_of_its_oxygens_on_Si": 0.0, "share_of_its_oxygens_on_Hf": 0.5}}, "Si_O_Si_bridges": 43, "oxygens_on_one_Si": 10, "O_O_bonds": 0}, "structure_from_the_learned_potentials": {"cell_angstrom": [10.5, 10.5, 30.0], "elements": "Si O O O O Si Si O O O Si O Si O O Si Si O Si Si O O O O O O O Si O O Si O O O O O O O Si O Si Si O O Si O Si O O O O Si O O O O Si O O O Si O O Si O O Si O O Si Si Si O O O O Hf O O Hf Hf O O O O O Hf O O O O O Hf O O O Hf O O O O O O Hf O O Hf Hf Hf O O O O O Hf O O Hf Hf Hf O O Hf O O Hf O O O O Hf Hf O O Hf O Hf O Hf Hf O Hf Hf O O O Tc O Tc Sr O O O Sr O O Sr O O Sr Sr Sr O O O", "tags": "111110100100100011010101010011010011110010011010100100100001111001011011112111211211121112121122212211112122121221111112222221212122112222122222111111111111111111111", "positions_angstrom": [[9.29, 3.04, 12.3], [6.66, 9.564, 12.15], [2.425, 8.446, 11.396], [9.314, 9.47, 12.416], [6.755, 1.678, 14.27], [1.683, 9.349, 5.919], [9.153, 6.871, 9.642], [3.358, 4.165, 8.515], [4.925, 0.256, 5.676], [8.313, 8.003, 10.474], [9.61, 0.079, 6.103], [5.833, 0.377, 8.143], [5.105, 1.802, 14.548], [0.012, 7.313, 8.795], [5.95, 8.423, 5.347], [5.747, 9.278, 8.413], [8.114, 1.656, 9.979], [1.365, 4.861, 9.862], [7.364, 8.308, 6.191], [5.344, 0.384, 17.245], [2.105, 6.207, 7.762], [0.195, 3.852, 12.044], [8.967, 1.576, 5.925], [9.758, 1.542, 12.752], [4.511, 8.769, 7.468], [5.585, 9.02, 9.956], [7.072, 8.589, 7.774], [4.584, 9.181, 5.874], [9.378, 0.628, 10.352], [4.031, 10.462, 11.276], [1.116, 0.447, 8.224], [4.266, 0.596, 13.883], [8.209, 4.13, 6.615], [3.106, 8.949, 5.196], [7.685, 7.421, 13.157], [1.637, 6.078, 12.088], [8.405, 2.95, 10.932], [6.666, 0.999, 10.481], [8.014, 2.541, 6.847], [8.266, 6.064, 8.516], [7.975, 8.485, 12.041], [0.682, 6.831, 7.391], [0.907, 7.991, 6.312], [1.273, 0.218, 11.936], [5.702, 10.253, 11.022], [1.533, 2.036, 8.209], [10.088, 0.272, 11.804], [8.243, 2.182, 8.419], [9.677, 5.908, 10.845], [2.145, 10.183, 7.231], [6.48, 2.259, 6.44], [2.434, 9.985, 10.948], [10.131, 0.107, 7.661], [10.202, 5.732, 6.735], [4.865, 0.893, 18.698], [7.892, 6.78, 6.022], [8.597, 5.654, 6.966], [3.987, 2.076, 7.249], [8.492, 9.428, 5.784], [8.397, 3.635, 13.483], [0.579, 5.207, 11.217], [3.489, 6.368, 10.17], [5.078, 1.577, 16.185], [5.31, 1.259, 6.88], [0.48, 10.253, 5.225], [3.379, 2.092, 9.947], [3.064, 2.584, 8.447], [1.607, 10.19, 9.583], [4.072, 6.914, 12.795], [2.675, 5.5, 9.082], [2.988, 6.93, 11.647], [7.832, 2.831, 14.855], [9.329, 8.286, 19.01], [4.578, 9.497, 16.772], [1.951, 9.35, 22.99], [6.651, 2.656, 20.359], [7.558, 9.324, 19.04], [6.924, 0.006, 17.377], [8.95, 9.35, 22.989], [10.384, 4.312, 19.416], [2.044, 6.259, 20.548], [3.701, 9.024, 24.803], [5.384, 6.052, 19.007], [3.996, 2.695, 20.925], [0.669, 0.306, 21.095], [1.947, 1.378, 22.789], [5.236, 7.679, 17.519], [8.907, 0.374, 19.231], [0.786, 3.991, 17.511], [5.45, 4.099, 22.989], [2.006, 1.863, 18.84], [8.951, 4.102, 22.992], [5.496, 7.222, 20.7], [3.364, 7.832, 20.542], [3.7, 1.331, 24.743], [0.199, 6.584, 24.754], [3.702, 10.463, 23.272], [0.204, 5.456, 21.208], [7.201, 6.582, 24.748], [1.952, 4.102, 22.987], [0.673, 7.929, 20.903], [7.097, 0.195, 21.051], [3.501, 0.12, 21.152], [5.27, 1.056, 20.591], [0.203, 3.772, 24.802], [7.447, 7.938, 20.749], [5.45, 7.878, 24.379], [0.199, 10.465, 23.273], [5.319, 4.21, 20.316], [7.199, 3.772, 24.804], [8.918, 5.649, 19.402], [0.2, 9.026, 24.802], [8.948, 1.378, 22.792], [7.157, 7.859, 17.517], [1.914, 2.191, 20.868], [8.937, 1.927, 15.568], [8.987, 3.005, 18.857], [8.608, 1.805, 20.474], [9.286, 7.078, 20.683], [8.95, 7.878, 24.38], [8.952, 6.63, 22.795], [3.702, 6.582, 24.751], [5.45, 2.627, 24.378], [5.448, 1.377, 22.792], [0.2, 1.332, 24.745], [1.946, 9.401, 20.425], [7.198, 9.024, 24.803], [1.556, 9.488, 18.518], [5.448, 6.625, 22.795], [4.358, 3.501, 18.453], [8.95, 2.627, 24.378], [1.949, 7.879, 24.383], [10.477, 2.817, 20.874], [6.731, 5.364, 21.165], [0.201, 5.217, 23.28], [5.451, 9.349, 22.987], [3.701, 5.216, 23.278], [7.201, 1.331, 24.75], [0.289, 8.28, 17.645], [7.201, 5.214, 23.277], [1.949, 6.63, 22.798], [1.95, 2.627, 24.375], [7.202, 10.465, 23.276], [3.7, 3.773, 24.803], [4.624, 3.223, 13.94], [2.013, 4.14, 19.817], [1.295, 5.711, 16.488], [5.112, 6.907, 15.757], [2.719, 3.34, 17.908], [3.796, 8.707, 14.525], [1.88, 7.389, 16.286], [2.668, 2.545, 16.433], [5.54, 8.811, 19.398], [3.057, 2.334, 12.283], [1.144, 6.415, 18.73], [1.395, 4.998, 14.98], [5.928, 5.54, 13.899], [3.89, 5.424, 21.188], [7.118, 4.046, 15.608], [8.097, 10.065, 15.104], [10.282, 1.313, 17.401], [7.718, 5.425, 17.374], [2.9, 5.12, 17.244], [10.091, 6.244, 16.667], [9.999, 9.525, 16.434]]}, "structure_after_r2SCAN": {"cell_angstrom": [10.5, 10.5, 30.0], "elements": "Si O O O O Si Si O O O Si O Si O O Si Si O Si Si O O O O O O O Si O O Si O O O O O O O Si O Si Si O O Si O Si O O O O Si O O O O Si O O O Si O O Si O O Si O O Si Si Si O O O O Hf O O Hf Hf O O O O O Hf O O O O O Hf O O O Hf O O O O O O Hf O O Hf Hf Hf O O O O O Hf O O Hf Hf Hf O O Hf O O Hf O O O O Hf Hf O O Hf O Hf O Hf Hf O Hf Hf O O O Tc O Tc Sr O O O Sr O O Sr O O Sr Sr Sr O O O", "tags": "111110100100100011010101010011010011110010011010100100100001111001011011112111211211121112121122212211112122121221111112222221212122112222122222111111111111111111111", "positions_angstrom": [[9.338, 3.154, 12.236], [6.656, 9.6, 12.163], [2.343, 8.519, 11.348], [9.325, 9.574, 12.417], [6.974, 2.194, 14.214], [1.683, 9.349, 5.919], [9.153, 6.888, 9.635], [3.358, 4.165, 8.515], [4.925, 0.256, 5.676], [8.358, 8.069, 10.45], [9.61, 0.079, 6.103], [5.833, 0.377, 8.143], [5.32, 2.332, 14.333], [0.012, 7.313, 8.795], [5.95, 8.423, 5.347], [5.747, 9.278, 8.413], [8.119, 1.703, 9.976], [1.367, 4.872, 9.842], [7.364, 8.308, 6.191], [5.515, 1.135, 17.049], [2.105, 6.207, 7.762], [0.302, 3.833, 11.954], [8.967, 1.576, 5.925], [9.69, 1.63, 12.763], [4.511, 8.769, 7.468], [5.589, 9.06, 9.966], [7.072, 8.589, 7.774], [4.584, 9.181, 5.874], [9.4, 0.703, 10.35], [4.032, 10.46, 11.338], [1.116, 0.447, 8.224], [4.586, 1.06, 13.67], [8.209, 4.13, 6.615], [3.106, 8.949, 5.196], [7.772, 7.449, 13.08], [1.643, 6.136, 12.058], [8.415, 3.012, 10.905], [6.676, 1.042, 10.494], [8.014, 2.541, 6.847], [8.266, 6.064, 8.516], [8.022, 8.558, 12.016], [0.682, 6.831, 7.391], [0.907, 7.991, 6.312], [1.274, 0.336, 11.94], [5.705, 10.299, 11.022], [1.533, 2.036, 8.209], [10.098, 0.372, 11.8], [8.243, 2.182, 8.419], [9.678, 5.92, 10.844], [2.145, 10.183, 7.231], [6.48, 2.259, 6.44], [2.418, 10.069, 10.952], [10.131, 0.107, 7.661], [10.202, 5.732, 6.735], [5.076, 1.711, 18.498], [7.892, 6.78, 6.022], [8.597, 5.654, 6.966], [3.987, 2.076, 7.249], [8.492, 9.428, 5.784], [8.58, 4.015, 13.34], [0.6, 5.248, 11.193], [3.469, 6.397, 10.171], [5.14, 2.272, 15.967], [5.31, 1.259, 6.88], [0.48, 10.253, 5.225], [3.412, 2.042, 9.918], [3.064, 2.584, 8.447], [1.582, 10.226, 9.594], [4.07, 7.135, 12.74], [2.675, 5.5, 9.082], [2.962, 7.036, 11.622], [8.021, 3.384, 14.776], [9.636, 9.27, 18.795], [4.813, 10.218, 16.563], [2.222, 10.405, 22.783], [6.913, 3.656, 20.083], [7.839, 10.244, 18.791], [7.115, 0.836, 17.149], [9.221, 10.405, 22.782], [10.643, 5.308, 19.187], [2.319, 7.257, 20.34], [3.973, 10.078, 24.596], [5.655, 6.952, 18.829], [4.268, 3.696, 20.703], [0.96, 1.335, 20.869], [2.218, 2.432, 22.582], [5.574, 8.472, 17.302], [9.139, 1.352, 18.972], [1.048, 4.887, 17.309], [5.722, 5.153, 22.782], [2.32, 2.862, 18.635], [9.222, 5.157, 22.785], [5.783, 8.199, 20.5], [3.631, 8.828, 20.292], [3.971, 2.386, 24.536], [0.47, 7.638, 24.546], [3.973, 11.518, 23.065], [0.47, 6.466, 20.989], [7.472, 7.637, 24.541], [2.223, 5.156, 22.78], [0.963, 8.927, 20.648], [7.354, 1.219, 20.84], [3.784, 1.136, 20.957], [5.542, 2.064, 20.36], [0.474, 4.827, 24.595], [7.733, 8.941, 20.541], [5.721, 8.932, 24.172], [0.471, 11.52, 23.066], [5.594, 5.211, 20.134], [7.47, 4.827, 24.597], [9.171, 6.636, 19.168], [0.471, 10.08, 24.595], [9.219, 2.433, 22.585], [7.494, 8.708, 17.284], [2.18, 3.226, 20.68], [9.166, 2.551, 15.496], [9.247, 4.002, 18.599], [8.864, 2.79, 20.207], [9.553, 8.059, 20.455], [9.221, 8.933, 24.172], [9.223, 7.684, 22.588], [3.973, 7.636, 24.544], [5.721, 3.681, 24.171], [5.719, 2.432, 22.585], [0.471, 2.386, 24.538], [2.237, 10.414, 20.24], [7.47, 10.078, 24.596], [1.837, 10.516, 18.324], [5.719, 7.68, 22.588], [4.684, 4.418, 18.241], [9.222, 3.681, 24.171], [2.221, 8.934, 24.175], [10.728, 3.813, 20.629], [7.009, 6.383, 20.965], [0.472, 6.272, 23.072], [5.723, 10.403, 22.779], [3.972, 6.27, 23.07], [7.472, 2.385, 24.542], [0.658, 9.202, 17.513], [7.472, 6.268, 23.07], [2.22, 7.684, 22.591], [2.222, 3.681, 24.167], [7.473, 11.519, 23.068], [3.971, 4.827, 24.595], [4.805, 3.676, 13.623], [2.29, 5.142, 19.615], [1.477, 6.579, 16.266], [5.441, 7.552, 15.618], [3.041, 4.297, 17.698], [4.221, 9.197, 14.2], [2.124, 8.217, 16.053], [2.987, 3.53, 16.215], [5.837, 9.69, 19.132], [3.18, 2.577, 12.155], [1.36, 7.349, 18.496], [1.67, 5.779, 14.819], [5.988, 5.909, 13.775], [4.163, 6.446, 20.988], [7.298, 4.607, 15.491], [8.396, 10.71, 14.982], [10.66, 2.162, 17.206], [7.939, 6.144, 17.138], [3.156, 6.07, 17.104], [10.288, 7.021, 16.416], [10.383, 10.331, 16.196]]}, "run_times": ["melt and quench of 2 cells with the learned potential PET-MAD, 64 runs (165 atoms): 2,570 to 5,866 s each on 4 vCPUs (AMD EPYC, Intel Xeon).", "r²SCAN relaxation, 127 runs (165 atoms): 171 to 1,228 s each on 16 vCPUs (AMD EPYC, Intel Xeon).", "HSE06 single point, 4 runs (165 atoms): 699 to 2,235 s each on 16 vCPUs (AMD EPYC, Intel Xeon)."]}